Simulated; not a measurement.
{"formula": "GaAl4P5", "space_group": "Imm2", "property": "point defect", "of": {"defect": "Ga on Al's site", "site": ["Al", "4d", 0, 0.4002, 0]}, "method": {"name": "DD-RSH-CAM supercell at one k-point, with the atoms held where r²SCAN left them after a search in PBEsol, and corrected for its size", "program": "VASP 6.6.1, with our DFT code for the band gap and the permittivities, and pydefect 0.10.1 for the correction", "known_error": "This sort of defect wasn't checked systematically, but donors' levels deeper than 0.1 eV were 0.4 eV from measured ones on average, and anion vacancies' 0.2 eV."}, "notes": ["An electron that might trap itself beside it wasn't sought. Only the nearest neighbours are listed, so longer bonds may be left out.", "The remaining notes are on the crystal's structure and ground state.", "The gap in r²SCAN is typically 20 to 30% too narrow, by our tests."], "structure": {"cell": {"a": 3.873, "b": 19.354, "c": 5.471}, "sites": [["Ga", "2a", 0, 0, 0], ["Al", "4d", 0, 0.1998, 0.0002], ["Al", "4d", 0, 0.4002, 0], ["P", "2b", 0, 0.5, 0.7497], ["P", "4d", 0, 0.0999, 0.7497], ["P", "4d", 0, 0.3, 0.7502]], "relaxed_in": "r²SCAN", "starting_structure": "a guess, made by putting other elements into another crystal's structure, and relaxing or resizing it with learned potentials"}, "values": {"host_band_gap_eV": 2.45, "stable_charges": [0], "transition_levels": []}, "ground_state": {"method": "r²SCAN", "program": "our DFT code", "energy_above_hull_meV_per_atom": 2, "magnetic_order": "none"}, "notes_on_the_results": {"notes": ["Charges from +2 to −2 were calculated, in a supercell of 50 atoms whose images lie 9.5 Å apart. There, at one mean-value k-point, away from Γ, VASP relaxed 14 defect structures with PBEsol, and then, with r²SCAN, the best at each charge that the defect held. A relaxation stops, often at its first step in the second functional, once it is predicted to gain under 4 meV more in the first or 8 meV in the second, and that gain is counted. One that runs out of steps may have up to 50 meV left. The size correction (after Kumagai and Oba) uses a static permittivity of 9.9. Of two sites it is on the one that is lowest at a charge of 0, by 0.01 eV in PBEsol. Its other charges were started only there, and on another site its levels may differ.", "VASP then ran DD-RSH-CAM on one of the defect's structures and on the perfect cell, with the atoms held. Those are the states that were stable in r²SCAN or might become so, and the hybrid hasn't tested any other charge. The valence-band top is the perfect cell's highest level, moved by r²SCAN's step from its k-point to the true top, and the gap of 2.4 eV is DD-RSH-CAM's by our DFT code. DD-RSH-CAM's share of exact exchange falls from 100% at short range to 13% at long range, which is the inverse of the crystal's electronic permittivity, and is half way between at 0.4 Å.", "The defect is neutral at every Fermi level, with no level found in the gap. No positive state was found to be stable in the gap. No negative state was found to be stable in the gap.", "Counting from the valence-band top, the study from r²SCAN's energies, in HSE06's gap of 2.3 eV, has no level in the gap.", "At a charge of 0, it has 4 P at 2.38 Å, where Al had 4 P at 2.37 Å."]}, "run_times": {"this_property": ["Our DFT code, r²SCAN DFPT permittivity and Born charges with their ground state (10 atoms, 80 k-points, further k-points of its own for the field's response): 26 s on 16 vCPUs (AMD EPYC).", "Our DFT code, RPA@r²SCAN dielectric matrix at one q-point with its ground state (10 atoms, 9 k-points, 855 empty bands, 150 eV screening cutoff): 35 s on 16 vCPUs (AMD EPYC).", "Our DFT code, DD-RSH-CAM single point (10 atoms, 64 k-points): 46 s on 16 vCPUs (AMD EPYC).", "Our DFT code, DD-RSH-CAM's screened stand-in single point with band energies (10 atoms, 64 k-points, bands at 2 k-points): 63 s on 16 vCPUs (AMD EPYC).", "Our DFT code, r²SCAN single point (10 atoms, 48 k-points): 7 s on 4 vCPUs (AMD EPYC).", "Our DFT code, HSE06 single point with band energies (10 atoms, 64 k-points, bands at 2 k-points): 63 s on 16 vCPUs (AMD EPYC).", "Our DFT code, r²SCAN single point with band energies (10 atoms, 144 k-points, bands at 4 k-points): 11 s on 4 vCPUs (AMD EPYC).", "Our DFT code, r²SCAN DFPT Γ-point phonons, permittivity and Born charges with their ground state (10 atoms, 80 k-points, further k-points of its own for the field's response): 35 s on 16 vCPUs (AMD EPYC).", "pydefect, finite-size charge corrections, 13 runs: 2 to 3 s each on 4 vCPUs, summing to 27 s.", "Its runs, timed or not, include those on the perfect crystal, and the semilocal search for the defect's structures."]}}